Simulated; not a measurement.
{"series": "F_ad in monolayer MoS₂", "what_changes": "the biaxial strain", "about": "These values are gathered from the members' own records, and the series may have further members that aren't given here. A pair of members is compared in the methods that have both. The methods disagree on it if two put it in opposite orders, each by more than any stated margin, and it's otherwise too close to tell if one is within that margin. Signs are counted likewise. A percentage is null where the mean size is within the margin. Agreement between methods doesn't show that they're right.", "quantities": [{"quantity": "the neutral defect's formation energy, with every element from its own phase, in eV", "methods_and_checks": ["Plane-wave DFT, of single defects or pairs in free-standing monolayers, in cells of 72 to 252 sites at Γ, with no spin–orbit coupling. Each charge's lowest shape and spin was searched for, and charged cells are corrected to a lone defect. HSE06, r²SCAN+rVV10 and rev-vdW-DF2 are relaxed on their own lattices. The screened hybrid, whose exact exchange follows the sheet's screening, is a single point on HSE06's structure. X_Y is X on a site of Y, v a vacancy, ad an adatom and i an interstitial. The levels missed their lab check, by about 15% of the gap against 12 that were measured on substrates, and ordered those no better than chance. HSE06's type of doping was right in 24 of 26 cases. No formation energy was checked against a measurement."], "members": [{"member": "-2%", "HSE06": -0.22, "r²SCAN+rVV10": -0.51, "rev-vdW-DF2": -0.53}, {"member": "0%", "HSE06": -0.25, "r²SCAN+rVV10": -0.53, "rev-vdW-DF2": -0.55}, {"member": "+2%", "HSE06": -0.29, "r²SCAN+rVV10": -0.56, "rev-vdW-DF2": -0.58}, {"member": "+4%", "note": "A carrier spreads over the cell, so this value depends on the cell's size. In r²SCAN+rVV10 it moves by +0.00 eV from Γ to the zone's boundary. At the charge 0, r²SCAN+rVV10 has another shape or spin than HSE06, and rev-vdW-DF2 starts from that.", "HSE06": -0.4, "r²SCAN+rVV10": -0.6, "rev-vdW-DF2": -0.61}], "agreement": {"margin": 0.1, "all methods": {"on_each_member's_sign": {"agree": 4, "disagree": 0}, "on_each_pair's_order": {"agree": 0, "disagree": 0, "too_close_to_tell": 6}}, "r²SCAN+rVV10 against HSE06": {"on_each_member's_sign": {"agree": 4, "disagree": 0}, "on_each_pair's_order": {"agree": 0, "disagree": 0, "too_close_to_tell": 6}, "mean_difference": -0.26, "mean_absolute_difference_as_percent_of_the_mean_size": 89.7, "mean_absolute_difference_in_changes_between_members_as_percent_of_their_mean_size": null}, "rev-vdW-DF2 against HSE06": {"on_each_member's_sign": {"agree": 4, "disagree": 0}, "on_each_pair's_order": {"agree": 0, "disagree": 0, "too_close_to_tell": 6}, "mean_difference": -0.278, "mean_absolute_difference_as_percent_of_the_mean_size": 95.7, "mean_absolute_difference_in_changes_between_members_as_percent_of_their_mean_size": null}}}, {"quantity": "the (+1/0) level, in eV above the middle of each method's own gap", "methods_and_checks": ["Plane-wave DFT, of single defects or pairs in free-standing monolayers, in cells of 72 to 252 sites at Γ, with no spin–orbit coupling. Each charge's lowest shape and spin was searched for, and charged cells are corrected to a lone defect. HSE06, r²SCAN+rVV10 and rev-vdW-DF2 are relaxed on their own lattices. The screened hybrid, whose exact exchange follows the sheet's screening, is a single point on HSE06's structure. X_Y is X on a site of Y, v a vacancy, ad an adatom and i an interstitial. The levels missed their lab check, by about 15% of the gap against 12 that were measured on substrates, and ordered those no better than chance. HSE06's type of doping was right in 24 of 26 cases. No formation energy was checked against a measurement."], "members": [{"member": "-2%", "note": "HSE06's gap is 2.50 eV.", "HSE06": -0.44, "screened hybrid": -0.53, "r²SCAN+rVV10": -0.51, "rev-vdW-DF2": -0.56}, {"member": "0%", "note": "HSE06's gap is 2.22 eV.", "HSE06": -0.18, "screened hybrid": -0.28, "r²SCAN+rVV10": -0.29, "rev-vdW-DF2": -0.39}, {"member": "+2%", "note": "HSE06's gap is 1.75 eV.", "HSE06": 0.0, "screened hybrid": -0.14, "r²SCAN+rVV10": -0.16, "rev-vdW-DF2": -0.24}, {"member": "+4%", "note": "HSE06's gap is 1.29 eV. A carrier spreads over the cell, so this is a shallow, band-like level whose depth is mostly set by the cell's size, above all in the screened hybrid. At the charge 0, r²SCAN+rVV10 has another shape or spin than HSE06, and rev-vdW-DF2 starts from that.", "HSE06": 0.1, "screened hybrid": 0.13, "r²SCAN+rVV10": -0.02, "rev-vdW-DF2": -0.11}], "agreement": {"margin": 0.1, "all methods": {"on_each_member's_sign": {"agree": 2, "disagree": 1, "too_close_to_tell": 1}, "on_each_pair's_order": {"agree": 5, "disagree": 0, "too_close_to_tell": 1}}, "screened hybrid against HSE06": {"on_each_member's_sign": {"agree": 2, "disagree": 0, "too_close_to_tell": 2}, "on_each_pair's_order": {"agree": 5, "disagree": 0, "too_close_to_tell": 1}, "mean_difference": -0.075, "mean_absolute_difference_as_percent_of_the_mean_size": 50.0, "mean_absolute_difference_in_changes_between_members_as_percent_of_their_mean_size": 28.9}, "r²SCAN+rVV10 against HSE06": {"on_each_member's_sign": {"agree": 2, "disagree": 0, "too_close_to_tell": 2}, "on_each_pair's_order": {"agree": 5, "disagree": 0, "too_close_to_tell": 1}, "mean_difference": -0.115, "mean_absolute_difference_as_percent_of_the_mean_size": 63.9, "mean_absolute_difference_in_changes_between_members_as_percent_of_their_mean_size": 15.6}, "rev-vdW-DF2 against HSE06": {"on_each_member's_sign": {"agree": 2, "disagree": 0, "too_close_to_tell": 2}, "on_each_pair's_order": {"agree": 5, "disagree": 0, "too_close_to_tell": 1}, "mean_difference": -0.195, "mean_absolute_difference_as_percent_of_the_mean_size": 108.3, "mean_absolute_difference_in_changes_between_members_as_percent_of_their_mean_size": 20.0}}}, {"quantity": "the (0/-1) level, in eV above the middle of each method's own gap", "methods_and_checks": ["Plane-wave DFT, of single defects or pairs in free-standing monolayers, in cells of 72 to 252 sites at Γ, with no spin–orbit coupling. Each charge's lowest shape and spin was searched for, and charged cells are corrected to a lone defect. HSE06, r²SCAN+rVV10 and rev-vdW-DF2 are relaxed on their own lattices. The screened hybrid, whose exact exchange follows the sheet's screening, is a single point on HSE06's structure. X_Y is X on a site of Y, v a vacancy, ad an adatom and i an interstitial. The levels missed their lab check, by about 15% of the gap against 12 that were measured on substrates, and ordered those no better than chance. HSE06's type of doping was right in 24 of 26 cases. No formation energy was checked against a measurement."], "members": [{"member": "-2%", "note": "HSE06's gap is 2.50 eV.", "HSE06": 0.14, "screened hybrid": 0.12, "r²SCAN+rVV10": 0.11, "rev-vdW-DF2": 0.0}, {"member": "0%", "note": "HSE06's gap is 2.22 eV.", "HSE06": 0.37, "screened hybrid": 0.33, "r²SCAN+rVV10": 0.29, "rev-vdW-DF2": 0.13}, {"member": "+2%", "note": "HSE06's gap is 1.75 eV.", "HSE06": 0.51, "screened hybrid": 0.42, "r²SCAN+rVV10": 0.37, "rev-vdW-DF2": 0.23}, {"member": "+4%", "note": "HSE06's gap is 1.29 eV. A carrier spreads over the cell at one of the two charges, so this value depends on the cell's size. In r²SCAN+rVV10 it moves by -0.00 eV from Γ to the zone's boundary. At the charge 0, r²SCAN+rVV10 has another shape or spin than HSE06, and rev-vdW-DF2 starts from that.", "HSE06": 0.68, "screened hybrid": 0.39, "r²SCAN+rVV10": 0.46, "rev-vdW-DF2": 0.31}], "agreement": {"margin": 0.1, "all methods": {"on_each_member's_sign": {"agree": 3, "disagree": 0, "too_close_to_tell": 1}, "on_each_pair's_order": {"agree": 3, "disagree": 0, "too_close_to_tell": 3}}, "screened hybrid against HSE06": {"on_each_member's_sign": {"agree": 4, "disagree": 0}, "on_each_pair's_order": {"agree": 3, "disagree": 0, "too_close_to_tell": 3}, "mean_difference": -0.11, "mean_absolute_difference_as_percent_of_the_mean_size": 25.9, "mean_absolute_difference_in_changes_between_members_as_percent_of_their_mean_size": 48.9}, "r²SCAN+rVV10 against HSE06": {"on_each_member's_sign": {"agree": 4, "disagree": 0}, "on_each_pair's_order": {"agree": 4, "disagree": 0, "too_close_to_tell": 2}, "mean_difference": -0.118, "mean_absolute_difference_as_percent_of_the_mean_size": 27.6, "mean_absolute_difference_in_changes_between_members_as_percent_of_their_mean_size": 35.8}, "rev-vdW-DF2 against HSE06": {"on_each_member's_sign": {"agree": 3, "disagree": 0, "too_close_to_tell": 1}, "on_each_pair's_order": {"agree": 4, "disagree": 0, "too_close_to_tell": 2}, "mean_difference": -0.258, "mean_absolute_difference_as_percent_of_the_mean_size": 60.6, "mean_absolute_difference_in_changes_between_members_as_percent_of_their_mean_size": 41.5}}}]}